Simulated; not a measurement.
{"formula": "MgSe", "space_group": "Pmmn", "property": "spin–orbit splittings at the band edges", "method": {"name": "r²SCAN with spin–orbit coupling", "program": "dft", "known_error": "In our tests on 11 semiconductors with no atom heavier than tellurium, r²SCAN's split-off energies were typically 5% under the measured ones (in Carrier and Wei, arXiv:cond-mat/0403409), while its gaps are usually too narrow, and its spin splittings have had only one test against measurement (Sakano et al., arXiv:1205.3005)."}, "notes": ["The bands, and so the gap, were made self-consistent with spin–orbit coupling, with no atom moved.", "The crystal has an inversion, which with time reversal keeps every level twofold, so no band's spins are split.", "The remaining notes are on the crystal's structure and ground state.", "The gap in r²SCAN+rVV10 is typically 20 to 30% too narrow, by our tests."], "structure": {"origin_choice": 2, "cell": {"a": 4.213, "b": 13.023, "c": 6.063}, "sites": [["Mg", "2a", 0.25, 0.25, 0.0686], ["Mg", "4e", 0.25, 0.599, 0.4368], ["Se", "2b", 0.25, 0.75, 0.1693], ["Se", "4e", 0.25, 0.0923, 0.3188]], "relaxed_in": "r²SCAN+rVV10", "starting_structure": "a calculated one from the Alexandria database"}, "values": {"r²SCAN_gap_without_the_coupling_eV": 3.31, "r²SCAN_gap_with_the_coupling_eV": 3.24, "valence_top_at": "Γ", "conduction_bottom_at": "Γ", "valence_spin_splitting_meV": 0, "valence_spin_splitting_coefficient_α_eV_Å": 0, "conduction_spin_splitting_meV": 0, "conduction_spin_splitting_coefficient_α_eV_Å": 0}, "measured": ["Measured on MgSe (zinc blende, F-43m): band gap 4.05 eV (300 K).", "Measured on MgSe (zincblende, F-43m): band gap 4.0 eV."], "ground_state": {"method": "r²SCAN+rVV10", "program": "dft", "energy_above_hull_meV_per_atom": 100, "magnetic_order": "none"}, "notes_on_the_results": {"notes": ["Without the coupling, neither edge is a threefold level that lies clear of the other bands, so no split-off energy is given.", "The remaining notes are on the crystal's structure and ground state.", "The crystal lies 100 meV per atom above another structure of this formula, a measured one (COD 9008673) in space group Fm-3m."]}, "run_times": {"this_property": ["r²SCAN single point, 2 runs (12 atoms): 4 s (30 k-points) and 12 s (120 k-points) on 4 vCPUs (AMD EPYC).", "r²SCAN single point with band energies (12 atoms, 30 k-points, bands at 72 k-points): 11 s on 16 vCPUs (AMD EPYC).", "r²SCAN single point with band energies (12 atoms, 30 k-points, bands at 4 k-points): 7 s on 4 vCPUs (AMD EPYC).", "r²SCAN+SOC single point with band energies (12 atoms, 30 k-points, with a search for the band edges over many further k-points): 17 s on 16 vCPUs (AMD EPYC).", "Together these used 9.0 vCPU-minutes."]}}